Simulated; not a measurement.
{"formula": "AgCuHgGeS4", "space_group": "I-4", "property": "point defect", "of": {"defect": "F on S's site"}, "method": {"name": "HSE06 supercell at one k-point, with the atoms held where r²SCAN left them after a search in PBEsol, and corrected for its size", "program": "VASP 6.6.1, with our DFT code for the band gap and the permittivities, and pydefect 0.10.1 for the correction", "known_error": "Twenty donors' levels were 0.13 eV from measured ones on average, but the eight deeper than 0.1 eV were 0.3 off and the worst 1.2."}, "notes": ["Charges from +1 to −1 were calculated, in a supercell of 48 atoms whose images lie 10.4 Å apart. There, at one mean-value k-point, away from Γ, VASP relaxed nine defect structures with PBEsol, and then, with r²SCAN, the best at each charge that the defect held. A relaxation stops, often at its first step in the second functional, once it is predicted to gain under 4 meV more in the first or 8 meV in the second, and that gain is counted. One that runs out of steps may have up to 50 meV left. The size correction (after Kumagai and Oba) uses a static permittivity of 11.8 to 16.1 by axis, from our DFT code's perturbation theory with r²SCAN. That functional gives this crystal a direct gap of only 0.28 eV, so the permittivity is a rough one, from a coarse k-mesh that avoids the points of high symmetry.", "Only the nearest neighbours are listed, so longer bonds may be left out.", "A shallow level's depth isn't the hybrid's own, since the model takes its mass and permittivity from the study in r²SCAN.", "The remaining notes are on the crystal's structure and ground state.", "r²SCAN puts Cu's and Ag's filled d levels too high, so such a compound's gap is typically 0.6 to 1.1 eV too narrow, and can close."], "caution": "Some of these results are doubtful; see the notes after them.", "structure": {"cell": {"a": 5.632, "c": 10.804}, "sites": [["Ag", "2a", 0, 0, 0], ["Cu", "2b", 0, 0, 0.5], ["Hg", "2c", 0, 0.5, 0.25], ["Ge", "2d", 0, 0.5, 0.75], ["S", "8g", 0.2051, 0.2579, 0.6237]], "relaxed_in": "r²SCAN", "starting_structure": "a calculated one from the Open Quantum Materials Database"}, "values": {"host_band_gap_eV": 1.04, "stable_charges": [1, 0], "transition_levels": [{"charges": "+1/0", "above_valence_band_eV": 1.04, "below_conduction_band_eV": 0.0, "kind": "shallow donor"}]}, "ground_state": {"method": "r²SCAN", "program": "our DFT code", "energy_above_hull_meV_per_atom": 6, "magnetic_order": "none"}, "notes_on_the_results": {"notes": ["VASP then ran HSE06 on three of the defect's structures and on the perfect cell, with the atoms held. Those are the states that were stable in r²SCAN or might become so, and the hybrid hasn't tested any other charge. The valence-band top is the perfect cell's highest level, moved by r²SCAN's step from its k-point to the true top, and the gap of 1.0 eV is HSE06's by our DFT code. These values leave out spin–orbit coupling, which narrows the ground state's gap by 0.03 eV.", "As the Fermi level rises through the gap, the defect's charge goes from +1 to 0. (+1/0) is shallow: no deeper state of its electron was found, and a hydrogen-like model with a calculated band mass of 0.12 free-electron masses binds it by under 0.01 eV. No negative state was found to be stable in the gap (though the crossing (+1/−1) lies only 0.34 eV inside the conduction band).", "Counting from the valence-band top, the study from r²SCAN's energies, in the same gap, has (+1/0) shallow, under 0.01 eV from the conduction-band bottom by a hydrogen-like model.", "At a charge of +1, it has 1 Ge at 1.79 Å, where S had 1 Ge at 2.25 Å, 1 Cu at 2.29 Å, 1 Ag at 2.53 Å and 1 Hg at 2.59 Å (of which 1 Ag is now 3.20 Å away, 1 Cu is now 3.14 Å away and 1 Hg is now 3.21 Å away), and lies 0.6 Å off the site.", "In HSE06 some of the charge is in a band at a charge of 0, so that state is left out.", "These further numbers aren't settled. A state at a charge of 0 isn't counted, since some of the charge is in a band. If it is counted, then by HSE06's own states, at +1, 0 and −1, (+1/0) lies 0.77 eV inside the conduction band. The energy of so spread an electron depends on the cell. At its one k-point, the perfect crystal's lowest empty level lies 1.00 eV above the conduction-band bottom, and the electron gains up to 0.13 eV by exchange with itself."]}, "run_times": {"this_property": ["Our DFT code, r²SCAN single point (8 atoms, 4×4×4 k-mesh): 8 s on 4 vCPUs (Intel Xeon Platinum 8488C).", "Our DFT code, HSE06 single point with band energies (8 atoms, 5×5×5 k-mesh, bands at 1 k-point): 70 s on 16 vCPUs (AMD EPYC).", "Our DFT code, r²SCAN single point with band energies (8 atoms, 5×5×5 k-mesh, bands at 4 k-points): 10 s on 4 vCPUs (AMD EPYC).", "Our DFT code, r²SCAN DFPT permittivity and Born charges with their ground state (8 atoms, 4×4×4 k-mesh): 6.6 min on 4 vCPUs (AMD EPYC).", "Our DFT code, r²SCAN DFPT Γ-point phonons with their ground state (8 atoms, 4×4×4 k-mesh): 6.0 min on 16 vCPUs (AMD EPYC).", "pydefect, finite-size charge corrections, 11 runs: 1 to 4 s each on 4 vCPUs (AMD EPYC), summing to 23 s.", "Its runs, timed or not, include those on the perfect crystal, and the semilocal search for the defect's structures."]}}